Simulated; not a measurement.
{"formula": "Nb3Al", "space_group": "Pm-3n", "property": "sound speeds, the Debye temperature, and rough estimates of the thermal conductivity", "method": {"name": "Christoffel's equation for sound, starting from the crystal as relaxed in revTPSS", "program": "VASP 6.6.1", "run_in": "revTPSS", "by_quantity": ["Debye temperature, longitudinal speed of sound, transverse speed of sound: revTPSS, from the elastic constants"], "in_general": "The elastic constants, from strained cells in the ground state's own method, give the speeds and the Debye temperature. Cahill's model gives the conductivity of a glass, and Slack's formula a rough one for the crystal, with no scattering calculated and the anharmonicity guessed from Poisson's ratio. In our test on 51 measured crystals, with r²SCAN's elastic constants, Slack's was typically off by a factor of 2.6, either way. The ground state's own program gives the stresses. Our own scripts fit the elastic constants to them, and apply the published formulas."}, "structure": {"cell": {"a": 5.158}, "sites": [["Nb", "6c", 0.25, 0, 0.5], ["Al", "2a", 0, 0, 0]], "relaxed_in": "revTPSS", "starting_structure": "a calculated one from the Materials Project"}, "values": {"longitudinal_sound_speed_of_a_polycrystal_in_km/s": 5.51, "shear_sound_speed_of_a_polycrystal_in_km/s": 2.3, "Debye_mean_of_the_sound_speeds_in_km/s": 2.49, "highest_sound_speed_in_any_direction_in_km/s": 6.22, "lowest_sound_speed_in_any_direction_in_km/s": 1.71, "acoustic_impedance_of_a_polycrystal_in_MRayl": 40.8, "Debye_temperature_from_the_elastic_constants_in_K": 287, "least_lattice_thermal_conductivity_at_300_K_by_Cahill's_model_in_W/(m_K)": 0.76, "lattice_thermal_conductivity_at_300_K_by_Slack's_formula_in_W/(m_K)": null}, "notes_on_the_results": {"notes": ["Sound, from the elastic constants by VASP's revTPSS: in a polycrystal 5.51 km/s lengthwise and 2.30 in shear, from a bulk modulus of 173 GPa, a shear modulus of 39.0 GPa and a density of 7.40 g/cm³. Its acoustic impedance is 40.8 MRayl.", "The three waves' speeds in km/s are 6.22, 1.71 and 1.71 along a. Over all directions they range from 1.71 to 6.22.", "Debye temperature: 287 K, from a mean speed of 2.49 km/s, which is over the single crystal's directions and weights the slowest waves most.", "Cahill's model gives 0.76 W/(m K) at 300 K for the conductivity that its lattice would have as a glass, which is roughly the least that it could have.", "In revTPSS it is a metal, whose electrons carry and scatter heat, so Slack's estimate is left out."]}, "run_times": {"this_calculation": ["The learned potential PET-OMat, finite-difference Hessian to precondition DFT's relaxation, 2 runs (8 atoms): 9 s each on 4 vCPUs (Intel Xeon).", "VASP, revTPSS relaxation in a fixed cell for the elastic constants, 2 runs (8 atoms, 13×13×13 k-mesh, 5 steps): 16 to 22 min each on 32 vCPUs (AMD EPYC).", "Together these used 21 vCPU-hours."]}}